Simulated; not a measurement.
{"title": "BH₂* → BH* + H*, at the two atoms of one dimer (Si–BH₂ and Si–H) on Si(001)-2×1, strained by −1.5% in its plane", "sort": "decomposition of an adsorbed fragment", "process": "epitaxy on Si from the vapour, or its doping, pretreatment or contamination", "equation": "BH₂* → BH* + H*", "surface": "Si(001)-2×1, strained by −1.5% in its plane: rows of dimers, eight to a cell. It is clean but for the reacting site. The site is the two atoms of one dimer (Si and Si), of which the first bears BH₂ and the second H. In the equation, * marks a group on the surface.", "series": [{"series": "decomposition of an adsorbed fragment, as the strain changes (reaction: BH₂* → BH* + H*; crystal: Si; face: (001)-2×1; cover of the other sites: none; other atom's group: H; at the two atoms of one dimer (Si–BH₂ and Si–H))", "what_changes": "the strain", "here": "strained by −1.5% in its plane"}, {"series": "decomposition of an adsorbed fragment, as the reaction changes (crystal: Si; face: (001)-2×1; cover of the other sites: none; site: the two atoms of one dimer; other atom's group: H; strain: strained by −1.5% in its plane)", "what_changes": "the reaction", "here": "BH₂* → BH* + H*, at the two atoms of one dimer (Si–BH₂ and Si–H)"}, {"series": "decomposition of an adsorbed fragment, as the crystal changes (reaction: BH₂* → BH* + H*; face: (001)-2×1; cover of the other sites: none; site: the two atoms of one dimer; other atom's group: H; strain: strained by −1.5% in its plane)", "what_changes": "the crystal", "here": "Si, at the two atoms of one dimer (Si–BH₂ and Si–H)"}], "method": {"slab": "The slab has 7 atomic layers, and was built, before its strain, at the bulk's r²SCAN+rVV10 lattice constants. Its lowest two layers are held, as is the underside's ending of H. The top's reconstruction and cover were chosen, and weren't tested against others. For this record DFT relaxed all but the 64 held atoms of the slab's 148 (BSi₁₁₂H₃₅), in a periodic cell of 15.14 by 15.14 Å at 90° (2.29 nm²) that is 25 Å high.", "dft": "Plane-wave PAW DFT in our DFT code, with a cutoff of 510 eV (around which the plane waves fade out), the single k-point (0.25, 0.25), Gaussian smearing of 0.02 eV and a dipole correction. Structures were converged on r²SCAN+rVV10's own forces, to 0.03 eV/Å unless a doubt says otherwise, by our optimiser, in which a learned potential only chooses the next point. Each energy is then a single point with a search for lower electronic states, magnetic ones included. The values in HSE06-D3(BJ), rev-vdW-DF2 and RPBE are such single points on r²SCAN+rVV10's structures, and not those methods' own minima or saddles. RPBE has no dispersion term, so can put a state that dispersion binds, as it does a large adsorbed molecule, far too high.", "search": "Paths were searched with the potential PET-MAD (PET-MAD-S 1.6, learned from r²SCAN without spin), with D3(BJ) added. From 13 choices of reacting atoms it relaxed 99 poses with the bonds half made, tried to climb from 15 of them to saddles, and drove the bonds from 10 other starts, and found 13 paths, repeats included. The choices were of these sorts: the group's H moves to a surface Si atom that is two bonds from its site, and its B atom bonds to a surface Si atom that is bonded to its site; the group's H moves to a surface Si atom that is two bonds from its site, and its B atom bonds to a surface Si atom that is two bonds from its site; the group's H moves to a surface Si atom that is two bonds from its site, and its B atom bonds to a surface Si atom that is three or more bonds from its site; the group's H moves to a surface Si atom that is three or more bonds from its site, and its B atom bonds to a surface Si atom that is bonded to its site; the group's H moves to a surface Si atom that is three or more bonds from its site, and its B atom bonds to a surface Si atom that is two bonds from its site; the group's H moves to a surface Si atom that is three or more bonds from its site, and its B atom bonds to a surface Si atom that is three or more bonds from its site. 6 of the lowest paths were then tried in DFT. The record gives one that runs downhill from the gas if there is one, and otherwise the lowest, preferring those without side reactions. Each saddle has a negative curvature in DFT, and was followed down on both sides. A lower path, or another reaction altogether, may exist.", "zero_point_terms": "They are harmonic, from the vibrations of 12 atoms at and around the reacting bonds, with all the others held. Each is for r²SCAN+rVV10's own states, and needn't suit a method whose value is between others.", "warnings": "The optimiser's points go through the program's interface for dynamics, which can warn of a trajectory's energy whenever the search jumps to an unrelated structure. A real change of electronic state at a given structure shows against its single point, and is then listed as a doubt."}, "known_errors": ["This sort of step missed our check against measurements. Against a barrier that we estimated from the measured lifetime of SiH₃ on Si(001) and an assumed prefactor, with zero-point terms added and the lowest of our mechanisms, r²SCAN+rVV10 was 0.34 eV too low (36% of its size). On the same structures the error was 0.34 eV (37%) in HSE06-D3(BJ), 0.53 eV (56%) in rev-vdW-DF2, 0.40 eV (43%) in RPBE.", "In 94 random steps of this kind, a second search with two to four times the tries found a path more than 0.1 eV lower, or one with no barrier, in 6, where barriers averaged 1.0 eV. Six slower ones hadn't ended, and neither search can find a mechanism that wasn't among its routes.", "On our structures, mostly of non-metals, VASP's single points repeated 133 of r²SCAN+rVV10's barriers to 0.008 eV on average (1% of their mean size), and 159 reaction energies to 0.012 eV (1%). A finer k-mesh moved such values by under 0.01 eV on average (under 1%), and by 0.17 eV at most.", "Energies are electronic ones, extrapolated to no smearing, with no zero-point, thermal or entropy terms and no spin–orbit coupling. They hold for this slab and coverage, and the slab's size wasn't varied for this case."], "doubts": ["Some of these results are doubtful; see the notes after them."], "reacting_bonds": {"site_and_mechanism": "the group's H moves to a surface Si atom that is three or more bonds from its site, and its B atom bonds to a surface Si atom that is two bonds from its site", "bonds_to_form": ["H147–Si10", "B146–Si15"], "bonds_to_break": ["B146–H147"]}, "outcome": "One saddle was found on the path.", "values": [{"quantity": "barrier", "definition": "The energy of the saddle less that of the surface before the step.", "eV": null}, {"quantity": "reverse barrier", "definition": "The energy of the saddle less that of the path's end.", "eV": null}, {"quantity": "reaction energy", "definition": "The energy of the path's end less that of the surface before the step. It's negative where the step releases energy. The product is the minimum in which this path ends, relaxed again from a start with unpaired spins, and may not be the lowest.", "eV": {"r²SCAN+rVV10": -0.54, "HSE06-D3(BJ)": -0.38, "rev-vdW-DF2": -0.2, "RPBE": -0.2}, "agreement": "The slab's 3 methods with dispersion agree on the sign, and span 0.34 eV, or 63% of r²SCAN+rVV10's value. RPBE, without dispersion, has the same sign as r²SCAN+rVV10.", "zero_point_term_to_add_eV": {"r²SCAN+rVV10": 0.01}}, {"quantity": "reaction energy to the lowest product found", "definition": "The same equation's energy, to the lowest product of a separate search over sites and conformers, which was built by rule and relaxed by DFT. No path to that product was calculated. This case's series take this value. Its route or site, before it relaxed: the group's B atom bridges to a Si atom of the next dimer along the row, and what it loses takes that dimer's other atom. In it Si15 is bonded to B146, Si16, Si31 and Si27; Si16 is bonded to H147, Si28, Si32 and Si15; B146 is bonded to H148, Si11, Si15 and Si27; H147 is bonded to Si16.", "eV": {"r²SCAN+rVV10": -0.77, "HSE06-D3(BJ)": -0.68, "rev-vdW-DF2": -0.63, "RPBE": -0.64}, "agreement": "The slab's 3 methods with dispersion agree on the sign, and span 0.14 eV, or 18% of r²SCAN+rVV10's value. RPBE, without dispersion, has the same sign as r²SCAN+rVV10."}], "notes": ["No rate is given, since the barrier or the vibrations that were calculated don't support one.", "HSE06-D3(BJ)'s values are less sure, since the program warned of the surface before the step, the saddle and the path's end (dispersion reference change)."], "states": {"about": "All of these are r²SCAN+rVV10's, unless a key names another method. An atom's number is its place in the cell, and a bonded neighbour is any atom within about 1.3 times the sum of the covalent radii, which at a saddle can be a mere contact. Energies count from the surface before the step, with any arriving gas far away. An imaginary wavenumber is from DFT's curvature along a direction that the optimiser's model gave, so its size is a lower limit. Stiff vibrations are the harmonic ones above 1300 cm⁻¹, of the atoms around the reacting bonds alone. Bader's charges are left out where their basins were doubtful, and on a slab with covalent bonds between like atoms, where their signs can mislead. Löwdin's are on another scale, and are too positive by the electrons that their orbitals miss, as their mean shows. Atoms' moments are Hirshfeld's. A slab's gap and edges are those of the whole thin slab at its k-points, surface states and underside included, so they aren't the material's own. Those points omit Γ, so they can overstate even the slab's gap, and serve only to compare states. The dipole is the whole cell's, and is positive where its positive end is on top.", "in_order": [{"state": "the surface before the step", "is": "a minimum", "energy_eV": 0.0, "lengths_Å": {"H147–Si10": 4.22, "B146–Si15": 2.32, "B146–H147": 1.2}, "stiff_vibrations_per_cm": [2317, 2591], "bonded_neighbours_Å": {"Si10": "Si22 2.31, Si26 2.32, Si9 2.34", "Si15": "B146 2.32, Si27 2.35, Si31 2.37, Si16 2.37", "B146": "H147 1.20, H148 1.23, Si11 2.00, Si27 2.12, Si15 2.32", "H147": "B146 1.20"}, "loewdin_charges_e": {"Si10": 0.25, "Si15": 0.37, "B146": -0.55, "H147": 0.09, "mean of all atoms": 0.04}, "gap_eV": {"r²SCAN+rVV10": 0.77, "HSE06-D3(BJ)": 1.16}, "band_edges_from_the_vacuum_eV": {"r²SCAN+rVV10": {"highest_filled": -5.37, "lowest_empty": -4.6}, "HSE06-D3(BJ)": {"highest_filled": -5.55, "lowest_empty": -4.39}}, "dipole_e_Å": -0.28}, {"state": "the path's start", "is": "a minimum", "energy_eV": 0.0, "lengths_Å": {"H147–Si10": 4.22, "B146–Si15": 2.31, "B146–H147": 1.2}}, {"state": "the saddle", "is": "a saddle", "energy_eV": 1.88, "lengths_Å": {"H147–Si10": 1.66, "B146–Si15": 3.6, "B146–H147": 1.91}, "angles_deg": {"B146–H147–Si10": 150, "H147–B146–Si15": 138}, "imaginary_wavenumber_per_cm": 761, "stiff_vibrations_per_cm": [2689], "bonded_neighbours_Å": {"Si10": "H147 1.66, Si26 2.30, Si22 2.32, Si9 2.68", "Si15": "Si31 2.31, Si16 2.32, Si27 2.34", "B146": "H148 1.19, Si11 1.92, Si27 2.23", "H147": "Si10 1.66"}, "loewdin_charges_e": {"Si10": 0.18, "Si15": 0.25, "B146": -0.28, "H147": -0.04, "mean of all atoms": 0.04}, "gap_eV": {"r²SCAN+rVV10": 0.41, "HSE06-D3(BJ)": 0.7}, "dipole_e_Å": -0.26}, {"state": "the path's end", "is": "a minimum", "energy_eV": -0.54, "lengths_Å": {"H147–Si10": 1.49, "B146–Si15": 1.99, "B146–H147": 4.27}, "stiff_vibrations_per_cm": [2166, 2561], "bonded_neighbours_Å": {"Si10": "H147 1.49, Si22 2.34, Si26 2.35, Si9 2.39", "Si15": "B146 1.99, Si16 2.36, Si31 2.40, Si27 2.42", "B146": "H148 1.20, Si11 1.99, Si15 1.99, Si27 2.13", "H147": "Si10 1.49"}, "loewdin_charges_e": {"Si10": 0.17, "Si15": 0.24, "B146": -0.56, "H147": -0.04, "mean of all atoms": 0.04}, "moments_muB": {"cell": 0.0, "Si16": -0.57, "Si9": 0.57}, "gap_eV": {"r²SCAN+rVV10": 0.8, "HSE06-D3(BJ)": 1.13}, "dipole_e_Å": -0.21}]}, "structures": {"about": "Positions in Å of the reacting groups and the atoms that hold them, with the vacuum along +z. The slab is periodic in its plane, so two bonded atoms may be printed a cell apart. The minima and saddles are r²SCAN+rVV10's.", "the path's start": "Si9 0.59 7.58 15.38; Si10 2.81 7.58 14.62; Si11 8.40 7.68 15.12; Si15 8.56 11.25 14.81; Si16 10.85 11.32 15.40; Si22 3.68 5.56 13.89; Si26 3.71 9.59 13.90; Si27 7.69 9.43 13.59; Si31 7.66 13.28 13.97; B146 7.53 9.38 15.70; H147 6.35 9.49 15.89; H148 8.28 10.06 16.40", "the saddle": "Si9 0.91 7.61 15.52; Si10 3.53 7.64 14.92; Si11 8.23 7.40 15.12; Si15 8.56 11.40 14.62; Si16 10.75 11.34 15.37; Si22 3.75 5.61 13.83; Si26 3.68 9.61 13.74; Si27 7.50 9.45 13.87; Si31 7.64 13.39 13.89; B146 6.77 8.48 15.73; H147 4.98 7.82 15.71; H148 6.43 9.30 16.52", "the path's end": "Si9 0.81 7.57 15.05; Si10 3.20 7.58 15.08; Si11 8.37 7.78 15.17; Si15 8.30 11.19 15.15; Si16 10.65 11.31 15.02; Si22 3.68 5.61 13.89; Si26 3.71 9.53 13.88; Si27 7.67 9.47 13.56; Si31 7.66 13.21 14.01; B146 7.45 9.47 15.68; H147 3.71 7.58 16.48; H148 6.27 9.45 15.84"}, "notes_on_the_results": {"doubts": ["A further relaxation, which began with an unpaired electron on each lone dangling bond, lowered the path's end by 0.45 eV in r²SCAN+rVV10, and the values use that form. The way to it wasn't calculated, and any other state with two such bonds may be too high by about as much.", "As relaxed, the surface differs from the surface as it was built and described: it has gained 1 Si–B bond.", "The search met a form of the surface 0.37 eV below the one that it began from, and energies count from the lower. A state that doesn't share that form may be too high by about as much.", "The program warned of the lowest product in HSE06-D3(BJ) (dispersion reference change)."]}, "run_times": ["relaxations with the learned potential PET-MAD and D3(BJ) (148 atoms): 38 s on 8 vCPUs (AMD EPYC).", "r²SCAN+rVV10 relaxation in our DFT code, with the learned potential PET-MAD choosing the steps, 13 runs (148 to 150 atoms): 64 to 291 s each on 16 vCPUs (AMD EPYC, Intel Xeon).", "r²SCAN+rVV10 single point in our DFT code, with a search for lower electronic states, 15 runs (148 atoms): 133 to 493 s each on 16 vCPUs (AMD EPYC, Intel Xeon).", "search for the step's paths with the learned potential PET-MAD and D3(BJ) (148 atoms): 6,287 s on 16 vCPUs (AMD EPYC).", "r²SCAN+rVV10 search for saddles and their ends in our DFT code, with the learned potential PET-MAD choosing the steps (148 atoms): 3,695 s on 16 vCPUs (AMD EPYC).", "rev-vdW-DF2 single point in our DFT code, with a search for lower electronic states, 2 runs (148 atoms): 112 to 187 s each on 16 vCPUs (Intel Xeon).", "RPBE single point in our DFT code, with a search for lower electronic states, 2 runs (148 atoms): 45 to 111 s each on 16 vCPUs (AMD EPYC).", "HSE06-D3(BJ) single point in our DFT code, with a search for lower electronic states (148 atoms): 22 s on one H100.", "rev-vdW-DF2 single points on 2 structures in our DFT code, with a search for lower electronic states (148 atoms): 189 s on 16 vCPUs (AMD EPYC).", "RPBE single points on 2 structures in our DFT code, with a search for lower electronic states (148 atoms): 299 s on 16 vCPUs (Intel Xeon).", "HSE06-D3(BJ) single points on 2 structures in our DFT code, with a search for lower electronic states (148 atoms): 48 s on one H100.", "r²SCAN+rVV10 force constants by finite differences in our DFT code, 3 runs (148 atoms): 704 to 4,939 s each on 16 vCPUs (AMD EPYC, Intel Xeon).", "search for the lowest product with the learned potential PET-MAD and D3(BJ) (148 atoms): 493 s on 16 vCPUs (AMD EPYC).", "HSE06-D3(BJ) single point in our DFT code, with a search for lower electronic states (148 atoms): 1,673 s on 16 vCPUs (Intel Xeon)."]}